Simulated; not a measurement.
{"formula": "Ti2WSi6", "space_group": "C222", "property": "plasma frequency and Fermi velocity", "method": {"name": "r²SCAN", "program": "The DFT code and BoltzTraP2 26.3.1", "known_error": "In our tests on 28 metals, its plasma frequencies missed the measured ones by 13% in the median and were mostly too high, most of all in the magnets Fe and FeSn, at 1.7 and 2.6 times the measured."}, "notes": ["BoltzTraP2 interpolated the bands from 285 irreducible k-points. The sums over the Fermi surface are at 300 K, without spin–orbit coupling. The plasma frequency is Drude's, unscreened. All electrons are taken to have one mean free path λ, which isn't calculated. Correlations that make electrons heavier are left out."], "structure": {"cell": {"a": 4.686, "b": 8.118, "c": 6.481}, "sites": [["Ti", "4k", 0.25, 0.25, 0.6671], ["W", "2a", 0, 0, 0], ["Si", "4g", 0, 0.3346, 0], ["Si", "8l", 0.2355, 0.42, 0.3334]], "relaxed_in": "r²SCAN", "starting_structure": "a calculated one from the Materials Project"}, "values": {"plasma_frequency_eV": 3.7, "rms_fermi_velocity_1e5_m_per_s": 5.32, "resistivity_times_mean_free_path_1e-16_ohm_m2": 21.9, "lowest_plasma_frequency_eV": 3.51, "highest_plasma_frequency_eV": 3.98, "resistivity_times_mean_free_path_along_best_axis_1e-16_ohm_m2": 20.6, "resistivity_times_mean_free_path_along_worst_axis_1e-16_ohm_m2": 24.0}, "ground_state": {"method": "r²SCAN", "program": "dft", "energy_above_hull_meV_per_atom": 4, "magnetic_order": "none"}, "notes_on_the_results": {"notes": ["The plasma frequency is 3.98 eV along c, 3.58 along a and 3.51 along b, with a root mean square of 3.70. On their own k-mesh, these sums have 0.25 states per eV and atom at the Fermi level.", "The resistivity times λ is 20.6 × 10⁻¹⁶ Ω m² along a, 21.3 along b and 24.0 along c, with a harmonic mean of 21.9."]}, "run_times": {"this_property": ["r²SCAN single point with band energies (9 atoms, 400 k-points, bands at 111 k-points): 21 s on 4 vCPUs (AMD EPYC).", "r²SCAN single point with band energies, 2 runs (9 atoms, 400 k-points): 12 s (bands at 285 k-points) and 15 s (bands at 320 k-points) on 16 vCPUs (AMD EPYC).", "BoltzTraP2, band interpolation and Boltzmann transport, 2 runs (9 atoms): 8 s (4 bands, 111 irreducible k-points) and 8 s (5 bands, 285 irreducible k-points) on 4 vCPUs (Intel Xeon).", "Together these used 9.7 vCPU-minutes."]}}